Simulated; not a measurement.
{"formula": "NdIr2", "space_group": "Fd-3m", "property": "relaxed structure and ground state", "method": {"name": "RPBE", "program": "our DFT code", "in_general": "The crystal is relaxed with density functional theory in our DFT code, a plane-wave PAW code, using RPBE, a GGA functional, with spin. DFT starts from a learned potential's guess (PET-MAD or PET-OMat) where that lies near the starting structure, and from the starting structure too where the guess goes far. A few collinear magnetic orders are tried wherever a moment survives, and the relaxation keeps the starting symmetry unless such an order lowers it. All this is at 0 K, for perfectly ordered crystals, without zero-point energy, spin–orbit coupling, a Hubbard U or long-range dispersion forces.", "caveats": ["Holding 4f in the core can leave false steps in formation energy against La and Lu, which keep it in the valence. We haven't measured them in RPBE. A frozen 4f shell overstates the lanthanides' contraction. In our r²SCAN tests against measured cells, insulators' volumes were typically 2% too large with Pr or Nd and 1 to 2% too small with Dy to Tm, against 0.5% too large with Y, La or Lu.", "Our PAW files hold the 4f electrons of Nd in the core, as those of a trivalent ion, so its 4f moments and levels are left out unless a method treats that shell by name."]}, "notes": ["Nd is calculated as trivalent, with its 4f electrons held in the core, so their moment and levels are left out. Its PAW file is pslibrary's, regenerated by Quantum ESPRESSO 7.5's atomic code with an added f projector that was set by agreement with VASP.", "Holding 4f in the core can leave false steps in formation energy against La and Lu, which keep it in the valence. We haven't measured them in RPBE. A frozen 4f shell overstates the lanthanides' contraction. In our r²SCAN tests against measured cells, insulators' volumes were typically 2% too large with Pr or Nd and 1 to 2% too small with Dy to Tm, against 0.5% too large with Y, La or Lu."], "structure": {"origin_choice": 2, "cell": {"a": 7.736}, "sites": [["Nd", "8a", 0.125, 0.125, 0.125], ["Ir", "16d", 0.5, 0.5, 0.5]], "relaxed_in": "RPBE", "starting_structure": "a measured one from the Crystallography Open Database", "before_relaxation": {"space_group": "Fd-3m", "origin_choice": 2, "cell": {"a": 7.605}, "sites": [["Nd", "8a", 0.125, 0.125, 0.125], ["Ir", "16d", 0.5, 0.5, 0.5]]}}, "values": {"volume_Å3_per_atom": 19.29, "density_g_per_cm3": 15.17, "formation_energy_eV_per_atom": -0.676, "band_gap_eV": 0.0, "magnetic_order_without_4f_moments": "none"}, "measured": ["Measured at an unlisted temperature: a = 7.605 Å (Lawrence et al., Physical Review B 29, 568, 1984; COD 1538594). The relaxed volume is 5.3% larger."], "notes_on_the_results": {"notes": ["Relaxed NdIr₂: space group Fd-3m, 6 atoms in the primitive cell, 19.29 Å³ per atom, 15.17 g/cm³", "Neighbours: Nd has 12 Ir at 3.21 Å and 4 Nd at 3.35 Å. Ir has 6 Ir at 2.74 Å and 6 Nd at 3.21 Å [icosahedron].", "Formation energy: −0.676 eV per atom, from double hcp Nd (space group P6_3/mmc) and fcc Ir (space group Fm-3m).", "Magnetism: no moments. No lower state came from starting with parallel spins. Nd's 4f moment is left out, since its 4f electrons are held in the core.", "Band gap (RPBE): none, so it is a metal. The density of states at the Fermi level, averaged over about 0.1 eV, is 0.47 per eV per atom."]}, "run_times": {"this_calculation": ["Our DFT code, RPBE single point, 5 runs (6 atoms): from 2 s (7×7×7 k-mesh, light settings) to 4 s (7×7×7 k-mesh, spin-polarised, light settings) on 4 vCPUs (AMD EPYC), summing to 13 s.", "Our DFT code, RPBE relaxation (6 atoms, 7×7×7 k-mesh, 6 steps): 7 s on 4 vCPUs (AMD EPYC).", "Our DFT code, RPBE single point with band energies (6 atoms, 7×7×7 k-mesh, bands at 72 k-points): 4 s on 4 vCPUs (AMD EPYC).", "Together these used 96 vCPU-seconds."]}}